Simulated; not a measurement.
{"material": "amorphous Si₇₉B₂₁ oxynitride with 51% N", "family": "silicate glasses and oxynitrides", "design": {"base": "Si", "second": "B", "second_percent": 21, "third": null, "third_percent": 0, "fourth": null, "fourth_percent": 0, "nitrogen": 51}, "nominal_atomic_percent": {"B": 8.37, "N": 30.68, "O": 29.48, "Si": 31.47}, "method": "The learned potential PET-MAD-S 1.6 cooled 6 melts of about 98 atoms (starting temperature 3900 to 4400 K) at 110 to 120 K/ps, with its pressure corrected to DFT's, to 45% of their starting temperature, and then to 300 K in a few ps. r²SCAN+rVV10 then relaxed each glass's atoms and volume at 0 K. Springs kept the hot anions from pairing. So fast a quench leaves more disorder than a real glass has, and the composition may really crystallise or unmix. VASP then calculated the cells in r²SCAN+rVV10 at one k-point, without spin. A cell counts as relaxed if no force is over 0.15 eV/Å. A learned potential proposes how the ions follow a strain or a field, and directions in which it slides are pinned. That can leave one cell's modulus a fifth too high. The moduli are Voigt's averages, an upper bound. Neighbours are counted within 1.32 times the cation's usual distance to its three nearest anions, and their means are over the cations. The mean bond length averages each kind of bond's median. The formation energy is from the elements' crystals and molecules, whose runs had their own cutoff and k-meshes, with no correction. The electrons' responses are plain r²SCAN's. The spectrum is VASP's, of independent electrons on a 2×2×2 mesh, with the empty bands raised by HSE06's shift. Tauc's line is fitted where α is 30,000 to 200,000 per cm, and no gap is given where it ends well below the cells' lowest transitions. The index is at 633 nm, from ε∞ in a finite field, with that spectrum's dispersion.", "check_against_measurements": {"summary": "Against measurements on dense films and bulk glasses of oxides and oxynitrides, this method's mean error, and its root-mean-square error in a change, were: density 1% low and 5% (45 cases); Young's modulus 18% low and 21% (29 cases); index 1% high and 3% (34 cases); dielectric constant κ 3% low and 37% (76 cases); Tauc gap 13% low and 23% (31 cases, and 1 with no value). Over amorphous materials of all sorts, they were 1% high and 2% for 50 bond lengths, and 1% high and 13% for 53 coordination numbers. No formation energy or thermal conductivity was compared.", "properties": {"density": {"bar": "met", "least_change_taken_as_resolved": "12%"}, "Young's modulus": {"bar": "missed, with an error in a change of 21% (23% among films), against a bar of 11% and 64% for predicting no change", "least_change_taken_as_resolved": "26%"}, "refractive index": {"bar": "missed, with an error in a change of 4.1% among films, against a bar of 3.5% and 19% for predicting no change", "least_change_taken_as_resolved": "7%"}, "dielectric constant κ": {"bar": "missed, with an error in a change of 37% (45% among films), against a bar of 15% and 90% for predicting no change", "least_change_taken_as_resolved": "57%"}, "Tauc gap": {"bar": "missed, with an error in a change of 23%, against a bar of 9% and 39% for predicting no change", "least_change_taken_as_resolved": "26%"}, "mean bond length": {"bar": "missed, with an error in a change of 2.7% among films, against a bar of 2% and 22% for predicting no change", "least_change_taken_as_resolved": "4%"}, "mean coordination number": {"bar": "missed, with an error in a change of 13% (15% among films), against a bar of 10% and 69% for predicting no change", "least_change_taken_as_resolved": "17%"}}}, "caution": "Some of these results are doubtful; see the notes after them.", "density_g_per_cm3": {"mean": 2.606, "standard_error": 0.033, "cells": 6}, "youngs_modulus_gpa": {"mean": 143.187, "standard_error": 5.791, "cells": 6}, "refractive_index": {"mean": 1.776, "standard_error": 0.004, "cells": 3}, "static_dielectric_constant": {"mean": 5.968, "standard_error": 0.037, "cells": 3}, "tauc_gap_ev": {"mean": 4.918, "standard_error": 0.154, "cells": 3}, "mean_coordination": {"mean": 3.766, "standard_error": 0.024, "cells": 6}, "mean_bond_length_angstrom": {"mean": 1.648, "standard_error": 0.002, "cells": 6}, "formation_energy_ev_per_atom": {"mean": -1.825, "standard_error": 0.006, "cells": 6}, "reuss_lower_bound_on_youngs_modulus_gpa": 133.52, "neighbours": {"B": {"N": {"number": 2.102, "median_distance_angstrom": 1.456}, "O": {"number": 0.776, "median_distance_angstrom": 1.366}}, "N": {"B": {"number": 0.569, "median_distance_angstrom": 1.456}, "Si": {"number": 2.359, "median_distance_angstrom": 1.736}}, "O": {"B": {"number": 0.218, "median_distance_angstrom": 1.366}, "Si": {"number": 1.822, "median_distance_angstrom": 1.628}}, "Si": {"N": {"number": 2.296, "median_distance_angstrom": 1.736}, "O": {"number": 1.704, "median_distance_angstrom": 1.628}}}, "spectrum": {"note": "Near and below the gap it includes the defect states that so fast a quench leaves.", "photon_energy_ev": [3.9, 4.4, 4.9, 5.4, 5.9, 6.4, 6.9, 7.4, 7.9], "epsilon_2": [0.042, 0.051, 0.055, 0.103, 0.282, 0.52, 0.857, 1.218, 1.627]}, "notes_on_the_results": {"known_limit": "Over the 6 cells of amorphous Si₇₉B₂₁ oxynitride with 51% N, 7 of the 49 B atoms have only two neighbours. The learned potential's fast quench often leaves such atoms, so boron's coordination here, and the properties that depend on it, needn't be a real glass's.", "remarks": ["Cell 2 gave no response to a field. Its gap in r²SCAN is under 0.25 eV, which is too narrow for a finite field.", "HSE06's highest filled and lowest empty levels at Γ, which may be a defect's, lie 4.17, 0.17, 2.92, 4.76 eV apart in the cells. It puts the six levels on each side of the gap 0.90 eV further apart, on average, than r²SCAN does.", "Tauc's line is fitted to the cells' mean r²SCAN spectrum of independent electrons, raised by that much, where α is 30,000 to 200,000 cm⁻¹. α first reaches 10,000 cm⁻¹ at 5.05 eV and 100,000 cm⁻¹ at 6.50 eV, in the mean spectrum without one cell whose r²SCAN gap is under 1 eV and under half of the widest cell's.", "The cells' own indices are 1.767, 1.780, 1.780, and those cells' mean density is 2.662 g/cm³."]}, "run_times": ["melt and quench on the learned potential PET-MAD-S 1.6 (with VASP's single points, to correct its pressure), 6 runs (98 to 100 atoms): 3,528 to 7,263 s each on 4 vCPUs (AMD EPYC, Intel Xeon).", "r²SCAN+rVV10 relaxation in VASP, 6 runs (98 to 100 atoms): 289 to 716 s each on 16 vCPUs (AMD EPYC, Intel Xeon).", "r²SCAN response to a field in VASP, 3 runs (98 to 100 atoms): 770 to 1,076 s each on 16 vCPUs (AMD EPYC, Intel Xeon).", "r²SCAN+rVV10 force constants in VASP, 3 runs (98 to 100 atoms): 527 to 1,113 s each on 16 vCPUs (AMD EPYC).", "r²SCAN+rVV10 elastic constants in VASP, 6 runs (98 to 100 atoms): 699 to 1,027 s each on 16 vCPUs (AMD EPYC, Intel Xeon).", "HSE06 levels in VASP, 4 runs (98 to 100 atoms): 89 to 622 s each on 16 vCPUs (AMD EPYC, Intel Xeon).", "r²SCAN optical spectrum in VASP, 4 runs (98 to 100 atoms): 286 to 1,243 s each on 16 vCPUs (AMD EPYC, Intel Xeon).", "r²SCAN response to a field in VASP, with no result: 61 s on 16 vCPUs (Intel Xeon)."]}